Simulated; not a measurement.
{"formula": "C11H18Cl2N4OPdS", "space_group": "P-1", "property": "relaxed structure and formation energy", "method": {"name": "r²SCAN+rVV10", "program": "dft", "known_error": "On molecular and organic crystals with hydrogen in our tests, none with a Hubbard U, it put 14 formation energies 0.1 eV per atom below their measured enthalpies, and made volumes 5% too small, on average. Its competing phases and elements may have used any of our builds. Put on one zero, their energies agreed within 0.13 meV per atom in nine of ten, but about one magnetic run in fifty ended in another state."}, "notes": ["The hull is built from a list of measured and predicted phases of these elements, in the same method. Most of those were relaxed by a learned potential and then loosely by DFT, which in a few left the potential's cell as it was.", "In our tests the cohesive energies of 22 transition metals missed by 0.4 eV per atom on average, and a compound carries its elements' errors in proportion.", "The formation energy leaves out zero-point energy, which matters with so much hydrogen.", "The cohesive energy is relative to free atoms, and not to free molecules.", "An organic compound can lie far above the hull and still keep, since its bonds change only over high barriers.", "The groups are judged by their atoms' distances, and leave out bonds to metals.", "A label such as N1 counts that element's sites, in the structure's order.", "Our list of phases has no other structure of this formula, so none was compared.", "In a crystal of molecules, the gap in r²SCAN+rVV10 was typically 35 to 45% narrower than by G₀W₀ in our tests."], "structure": {"cell": {"a": 7.64, "b": 8.18, "c": 13.529, "alpha": 92.49, "beta": 101.93, "gamma": 104.07}, "sites": [["N", "2i", 0.077, 0.0324, 0.3522], ["N", "2i", 0.2068, 0.2196, 0.479], ["N", "2i", 0.2229, 0.0145, 0.7508], ["N", "2i", 0.4258, 0.8814, 0.7326], ["H", "2i", 0.0174, 0.0136, 0.1935], ["H", "2i", 0.0491, 0.6397, 0.0681], ["H", "2i", 0.055, 0.1806, 0.7515], ["H", "2i", 0.0652, 0.6709, 0.9385], ["H", "2i", 0.1504, 0.8464, 0.0362], ["H", "2i", 0.1838, 0.3455, 0.6121], ["H", "2i", 0.1871, 0.8263, 0.4083], ["H", "2i", 0.2119, 0.4715, 0.5095], ["H", "2i", 0.2647, 0.4623, 0.1366], ["H", "2i", 0.3058, 0.5179, 0.0139], ["H", "2i", 0.3568, 0.0711, 0.5731], ["H", "2i", 0.3336, 0.9057, 0.2304], ["H", "2i", 0.3488, 0.2227, 0.2519], ["H", "2i", 0.4039, 0.4075, 0.5803], ["H", "2i", 0.4026, 0.2664, 0.7914], ["H", "2i", 0.431, 0.6298, 0.7134], ["H", "2i", 0.4555, 0.4157, 0.0937], ["H", "2i", 0.485, 0.2421, 0.3787], ["Pd", "2i", 0.0307, 0.6571, 0.6965], ["C", "2i", 0.0472, 0.7268, 0.0093], ["C", "2i", 0.0416, 0.0445, 0.7454], ["C", "2i", 0.0942, 0.1952, 0.3859], ["C", "2i", 0.1795, 0.9553, 0.4227], ["C", "2i", 0.2433, 0.8583, 0.7277], ["C", "2i", 0.2546, 0.3708, 0.5499], ["C", "2i", 0.2622, 0.0743, 0.5025], ["C", "2i", 0.3139, 0.4273, 0.0704], ["C", "2i", 0.3909, 0.1347, 0.7712], ["C", "2i", 0.4812, 0.9501, 0.24], ["C", "2i", 0.5117, 0.7531, 0.7014], ["O", "2i", 0.1743, 0.1096, 0.0978], ["S", "2i", 0.1725, 0.2233, 0.0129], ["Cl", "2i", 0.1892, 0.4936, 0.8057], ["Cl", "2i", 0.2437, 0.5683, 0.3315]], "relaxed_in": "r²SCAN+rVV10", "before_relaxation": {"source": "a measured one from the Crystallography Open Database", "space_group": "P-1", "cell": {"a": 7.78, "b": 8.219, "c": 13.702, "alpha": 92.52, "beta": 102.09, "gamma": 104.24}, "sites": [["N", "2i", 0.0789, 0.0323, 0.3489], ["N", "2i", 0.2047, 0.2156, 0.4758], ["N", "2i", 0.2163, 0.0127, 0.7527], ["N", "2i", 0.4137, 0.882, 0.731], ["H", "2i", 0.0144, 0.0095, 0.1969], ["H", "2i", 0.0419, 0.6498, 0.059], ["H", "2i", 0.0488, 0.1653, 0.7564], ["H", "2i", 0.0539, 0.6783, 0.9456], ["H", "2i", 0.1314, 0.8337, 0.0311], ["H", "2i", 0.1838, 0.3464, 0.5986], ["H", "2i", 0.1864, 0.8408, 0.412], ["H", "2i", 0.2269, 0.4615, 0.511], ["H", "2i", 0.272, 0.465, 0.129], ["H", "2i", 0.3061, 0.5136, 0.0216], ["H", "2i", 0.3339, 0.0537, 0.5585], ["H", "2i", 0.3674, 0.9017, 0.2321], ["H", "2i", 0.3786, 0.2269, 0.2592], ["H", "2i", 0.3844, 0.3939, 0.578], ["H", "2i", 0.4037, 0.2497, 0.7919], ["H", "2i", 0.4252, 0.6419, 0.7058], ["H", "2i", 0.4434, 0.4295, 0.093], ["H", "2i", 0.4951, 0.2368, 0.3714], ["Pd", "2i", 0.0256, 0.6571, 0.6967], ["C", "2i", 0.0359, 0.7287, 0.0076], ["C", "2i", 0.0379, 0.0427, 0.7485], ["C", "2i", 0.0963, 0.1938, 0.3835], ["C", "2i", 0.177, 0.9536, 0.4187], ["C", "2i", 0.2357, 0.8582, 0.7276], ["C", "2i", 0.254, 0.3668, 0.5467], ["C", "2i", 0.2564, 0.0694, 0.4981], ["C", "2i", 0.3159, 0.432, 0.0711], ["C", "2i", 0.3819, 0.1326, 0.7726], ["C", "2i", 0.4944, 0.9498, 0.2406], ["C", "2i", 0.4983, 0.7545, 0.6989], ["O", "2i", 0.1849, 0.1158, 0.0999], ["S", "2i", 0.1811, 0.2272, 0.0159], ["Cl", "2i", 0.1834, 0.4956, 0.8024], ["Cl", "2i", 0.2438, 0.5652, 0.3326]]}}, "values": {"formation_energy_eV_per_atom": -0.177, "energy_above_hull_meV_per_atom": 250, "cohesive_energy_eV_per_atom": 4.36, "band_gap_eV": 3.43, "gap_is_direct": false, "least_direct_gap_eV": 3.44, "density_g_per_cm3": 1.8, "volume_Å3_per_atom": 10.51, "magnetic_order": "none", "covalent_groups_of_non_metals_per_formula_unit": {"C9H12N4": 1, "C2H6OS": 1}, "dimensions_of_bonding": 0, "is_polar": false, "nearest_neighbours_Å": {"H–C": 1.08, "N–C": 1.35, "O–S": 1.51, "Pd–C": 1.96, "Pd–Cl": 2.38}, "neighbours": {"N1, N2, N3 and N4": "3 C at 1.35 to 1.46 Å", "H1, H2, H3, H4, H5, H6, H7, H8, H9, H10, H11, H12, H13, H14, H15, H16, H17 and H18": "1 C at 1.08 to 1.09 Å", "Pd": "2 C at 1.96 and 1.97 Å (84° apart) and 2 Cl at 2.38 Å [PdC₂Cl₂ square, angles 84 to 93°]", "C1 and C8": "3 H at 1.09 Å and 1 S at 1.79 Å", "C2": "2 H at 1.09 Å (111° apart) and 2 N at 1.45 Å (N–C–N 108°)", "C3 and C5": "2 N at 1.35 to 1.36 Å (105° apart) and 1 Pd at 1.96 to 1.97 Å", "C4, C7, C9 and C10": "1 H at 1.08 Å, 1 C at 1.36 Å and 1 N at 1.38 Å (C–C–N 106 to 107°)", "C6 and C11": "3 H at 1.09 Å and 1 N at 1.45 to 1.46 Å", "O": "1 S at 1.51 Å", "S": "1 O at 1.51 Å and 2 C at 1.79 Å", "Cl1 and Cl2": "1 Pd at 2.38 Å"}, "lowest_mixture_of_other_formulas": [{"formula": "NH4Cl", "space_group": "P-43m", "share_of_atoms": 0.316, "formation_energy_eV_per_atom": -0.706, "structure_is_from": "the Materials Project"}, {"formula": "C", "share_of_atoms": 0.276}, {"formula": "NH3·H2O", "space_group": "Pbca", "share_of_atoms": 0.184, "formation_energy_eV_per_atom": -0.675}, {"formula": "NH3", "space_group": "P2_13", "share_of_atoms": 0.105, "formation_energy_eV_per_atom": -0.365, "structure_is_from": "the Materials Project"}, {"formula": "CH4", "space_group": "I-43m", "share_of_atoms": 0.066, "formation_energy_eV_per_atom": -0.258, "structure_is_from": "the Materials Project"}, {"formula": "PdS", "space_group": "P4_2/m", "share_of_atoms": 0.053, "formation_energy_eV_per_atom": -0.469, "structure_is_from": "the Materials Project"}], "energy_above_that_mixture_meV_per_atom": 250}, "measured": ["Measured at 183 K: a = 7.780 Å, b = 8.219 Å, c = 13.702 Å, α = 92.52°, β = 102.09° and γ = 104.24° (Ahrens et al., Organometallics, 2006; COD 4074364). The relaxed volume is 3.4% smaller. In the measured cell, the relaxed fractional coordinates put every atom but H within 0.11 Å of its measured place, and every H within 0.27 Å. A measured place of H is often rough, above all where it was found with X-rays, which hardly see H and put it too near the atom that it is bonded to."], "notes_on_the_results": {"notes": ["DFT reaches this structure both by itself and after a learned potential has taken the relaxation's first steps. No distortion of lower symmetry was looked for, except any that an order of spins or orbitals brings, so the crystal may be unstable against one.", "The strongest bonds, judged by their lengths, form separate PdC₉N₄H₁₂Cl₂ and C₂H₆OS groups, and the shortest contact between those is H–O at 2.00 Å. Between atoms other than H it is C–O at 3.08 Å.", "The formation energy is relative to N₂ molecules, H₂ molecules, fcc Pd (ferromagnetic in r²SCAN+rVV10, unlike the real metal; the moments lower that metal by about 10 meV per Pd atom), graphite, O₂ molecules, orthorhombic S₈ and Cl₂ molecules.", "No moments survive from a start with parallel spins.", "The band gap is indirect, from the zone-boundary point k = (0.5, 0, −0.5) to the zone-boundary point k = (−0.5, 0.5, 0.5). The least direct gap lies at the zone-boundary point k = (−0.5, 0.5, 0.5). Here k is in the reciprocal axes of the conventional cell."]}, "run_times": {"relaxation_and_ground_state": ["The learned potential PET-MAD, first guess at the structure, which DFT may not use (76 atoms): 56 s on 4 vCPUs (AMD EPYC).", "r²SCAN+rVV10 single point, 2 runs (76 atoms, 18 k-points, spin-polarised): 15 to 20 s each on 16 vCPUs (AMD EPYC).", "r²SCAN+rVV10 relaxation, 4 runs (76 atoms): from 24 s (12 k-points, 11 steps) to 1.7 min (18 k-points, 13 steps) on 16 vCPUs, summing to 3.3 min.", "r²SCAN+rVV10 single point with band energies, 2 runs (76 atoms, 18 k-points): 25 s (bands at 64 k-points) and 62 s (bands at 68 k-points) on 16 vCPUs.", "Together these used 89 vCPU-minutes."]}}